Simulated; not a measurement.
{"formula": "Sc5Ge3", "space_group": "P6_3/mcm", "property": "relaxed structure and ground state", "method": {"name": "PBE", "program": "VASP 6.6.1", "in_general": "The crystal is relaxed with density functional theory in VASP, a plane-wave PAW code, using PBE, a GGA functional, with spin. DFT starts from a learned potential's guess (PET-MAD or PET-OMat) where that lies near the starting structure, and from the starting structure too where the guess goes far. A few collinear magnetic orders are tried wherever a moment survives, and the relaxation keeps the starting symmetry unless such an order lowers it. All this is at 0 K, for perfectly ordered crystals, without zero-point energy, spin–orbit coupling, a Hubbard U or long-range dispersion forces. VASP gives the energies, forces and stresses, and our own optimiser moves the atoms and the cell, with the stress corrected for the finite cutoff."}, "structure": {"cell": {"a": 7.965, "c": 5.907}, "sites": [["Sc", "4d", "1/3", "2/3", 0], ["Sc", "6g", 0.2406, 0, 0.25], ["Ge", "6g", 0.6064, 0, 0.25]], "relaxed_in": "PBE", "starting_structure": "a calculated one from the Materials Project", "before_relaxation": {"space_group": "P6_3/mcm", "cell": {"a": 7.943, "c": 5.912}, "sites": [["Sc", "4d", "1/3", "2/3", 0], ["Sc", "6g", 0.2408, 0, 0.25], ["Ge", "6g", 0.6067, 0, 0.25]]}}, "values": {"volume_Å3_per_atom": 20.29, "density_g_per_cm3": 4.53, "formation_energy_eV_per_atom": -0.846, "band_gap_eV": 0.0, "magnetic_order": "none"}, "notes_on_the_results": {"notes": ["Relaxed Sc₅Ge₃: space group P6_3/mcm, 16 atoms in the primitive cell, 20.29 Å³ per atom, 4.53 g/cm³", "Neighbours: Sc1 has 6 Ge at 2.86 Å and 8 Sc (2 at 2.95 and 6 at 3.43 Å). Sc2 has 5 Ge (2 at 2.74, 1 at 2.91 and 2 at 3.20 Å) and 10 Sc (2 at 3.32, 4 at 3.43 and 4 at 3.52 Å). Ge has 9 Sc at 2.74 to 3.20 Å. The shortest Ge–Ge distance is 3.41 Å.", "Formation energy: −0.846 eV per atom, from hcp Sc (space group P6_3/mmc) and Ge (space group Fd-3m).", "Magnetism: no moments. No lower state came from starting with parallel spins.", "Band gap (PBE): none, so it is a metal. The density of states at the Fermi level, averaged over about 0.1 eV, is 0.60 per eV per atom."]}, "run_times": {"this_calculation": ["VASP, PBE single point, 4 runs (16 atoms): from 67 s (3×3×3 k-mesh, spin-polarised, light settings) to 2.2 min (96 k-points, spin-polarised, light settings) on 32 vCPUs (AMD EPYC), summing to 6.5 min.", "The learned potential PET-OMat, finite-difference Hessian to precondition DFT's relaxation (16 atoms): 10 s on 4 vCPUs (AMD EPYC).", "VASP, PBE relaxation (16 atoms, 80 k-points, 2 steps): 2.2 min on 32 vCPUs (AMD EPYC).", "VASP, PBE single point with band energies (16 atoms, 175 k-points, bands at 64 k-points): 6.2 min on 32 vCPUs (AMD EPYC).", "Together these used 7.9 vCPU-hours."]}}